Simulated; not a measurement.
{"property": "adsorption energy", "adsorbate": "APTES", "adsorbate_name": "(3-aminopropyl)triethoxysilane", "adsorbate_formula": "C9H23NO3Si", "surface": "bare Cu(111)", "series": ["Adsorption of APTES on the close-packed faces of bare metals, changing the metal", "Adsorption of APTES on the metals, nitrides and oxides that meet in selective deposition, changing the surface"], "definition": "The energy of the slab with one adsorbate, less those of the relaxed clean slab and the free adsorbate, so that a negative one means binding. It has no zero-point, thermal or spin–orbit term.", "method": "Plane-wave PAW DFT, with a dipole correction and Gaussian smearing of 0.2 eV, extrapolated to none. r²SCAN+rVV10 relaxed the slabs at a cutoff of 570 eV with a shifted 2×2 mesh, and their energies are single points with a shifted 3×3 mesh. rev-vdW-DF2 and vdW-DF2 each relaxed the lowest structure and its references again, with no search of its own (so a looser form may be lower in it) and with the slab scaled to its own lattice, at 510 eV (570 for vdW-DF2). The free adsorbate is in a box, at Γ with 0.01 eV of smearing, relaxed from a conformer that the learned potential OrbMol chose. The DFT code's cutoffs are the middle of a smooth edge, and its single points have its search for lower electronic states. The slab's runs have no spin.", "slab": "The slab was cut from the bulk crystal, with 4 atomic layers. The lowest 2 are held at the bulk's places. Its pattern was then repeated in a wider cell. Its cell has 108 Cu, and one adsorbate on one side, which is 0.67 per nm².", "search": "The learned potential PET-MAD with D3 and another learned potential proposed poses from 240 starts and 48 further moves. DFT took a few steps in 10 trials, and went on to relax 5. The search was for the whole molecule, and didn't look for its reactions, whose products may lie much lower. Starts were put in contact, so a barrier may lie between the gas and a structure here.", "known_errors": "Against 16 measured energies of NH₃ and small organic molecules on Cu, Ag, Au and Pt, r²SCAN+rVV10 failed our check. It missed them by 0.22 eV on average (31% of their mean), always binding too strongly, and changes between like cases by 0.22 eV (42%). The other methods' errors in the energies were 11% in rev-vdW-DF2, 34% in vdW-DF2 and 55% in RPBE (4 cases). None of those adsorbates had Si. Against the RPA on its own structures, on Cu, Ru, Mo and TiN, r²SCAN+rVV10 bound molecules more strongly by 0.42 eV on average (44%, in 38 cases), and atoms and radicals by 0.45 eV (12%, in 17). rev-vdW-DF2 did so by 21% and 13%. In 70 random cases, two searches that were at least as thorough as this one differed by over 0.05 eV in five (by up to 1.2 eV, or about 50%), and in a sixth only one of them found a minimum with the molecule whole. So a lower structure is missed in a few per cent or more. In 25 cases, 1.3 to 2 times the area moved the energy by 0.02 eV on average (1%), and 0.19 at most. On ten metallic faces two more held layers moved CO's and O's energies by 0.06 eV on average (2%), and by 0.13 at most.", "adsorption_energy_eV": {"r²SCAN+rVV10": -1.86, "rev-vdW-DF2": -1.5, "vdW-DF2": -1.19}, "agreement": "The 3 functionals agree on the sign. They span 0.67 eV, or 36% of r²SCAN+rVV10's value.", "log10_of_the_desorption_rate_per_s": {"about": "Only an estimate, which takes the binding energy for the barrier. Its prefactor of 1e16 per second is assumed, and could be off by two or three powers of ten. Each 0.1 eV of error in the energy is about another, and r²SCAN+rVV10 mostly binds too strongly, so the true rate is probably higher, and may lie outside the range. A reaction may come first.", "150 °C": {"r²SCAN+rVV10": -6, "range_over_the_functionals": [-6, 2]}, "300 °C": {"r²SCAN+rVV10": 0, "range_over_the_functionals": [0, 6]}}, "in_r²SCAN+rVV10": {"geometry": {"about": "A bond here is a distance within 0.4 Å of the sum of two covalent radii, or 0.3 Å with H.", "binding": "Its N is bonded to 1 Cu of the surface.", "bonds_to_the_surface": {"adsorbate N (which had bonds to 1 C and 2 H) to surface Cu": {"ang": [2.1], "bond_index_ICOBI": [0.2]}}, "height_of_its_lowest_N_over_the_outermost_Cu_ang": 2.26, "its_most_changed_bonds_free_and_adsorbed_ang": {"C–N": [[1.466, 1.483]], "Si–O": [[1.633, 1.647], [1.641, 1.631], [1.631, 1.629]], "C–H": [[1.094, 1.105], [1.097, 1.105], [1.094, 1.101], [1.1, 1.096]]}, "angles_free_and_adsorbed_deg": {"at its bonded N": [[106.4, 109.8, 110.3], [106.1, 110.0, 110.2]]}, "largest_move_in_the_slab_but_for_H_ang": {"Cu": 0.17}, "shortest_distance_to_its_periodic_images_ang": 4.17}, "parts_of_the_energy_eV": {"straining_the_slab": 0.1, "straining_the_adsorbate": 0.12, "between_its_periodic_images_without_the_slab": -0.01, "joining_the_two_in_those_shapes": -2.07}, "rVV10's_term_within_the_whole_eV": -0.85, "bader_charges_e": {"net_on_the_adsorbate's_atoms": 0.0, "at_its_closest_bonds_before_and_after": {"adsorbate N (which had bonds to 1 C and 2 H)": [-1.04, -1.06], "surface Cu": [-0.03, 0.17]}}, "dipole_of_the_free_adsorbate_debye": 0.58, "work_function_clean_and_covered_eV": [4.94, 3.89], "d_band_centre_of_the_clean_site_from_the_fermi_level_eV": {"Cu": -2.6}, "other_relaxed_structures": [{"binding": "Its N is bonded to 1 Cu of the surface.", "closest_bonds": ["adsorbate N (which had bonds to 1 C and 2 H) to surface Cu, 2.06 Å"], "energy_from_the_same_zero_eV": -1.81}, {"binding": "2 of its O are each bonded to 1 Cu of the surface.", "closest_bonds": ["adsorbate O (which had bonds to 1 C and 1 Si) to surface Cu, 2.33 Å", "adsorbate O (which had bonds to 1 C and 1 Si) to surface Cu, 2.34 Å"], "energy_from_the_same_zero_eV": -1.48}], "structure": {"about": "In Å, from the slab's nearest atom, with z along the outward normal.", "cell_ang": [[13.081, 0.0, 0.0], [-6.541, 11.329, 0.0], [0.0, 0.0, 30.0]], "adsorbate": ["N -0.08 -0.16 2.09", "C -1.01 0.73 2.82", "C -0.41 2.12 2.99", "C -1.46 3.16 3.39", "Si -0.69 4.76 3.90", "O 0.09 4.50 5.31", "C 0.37 5.47 6.32", "C -0.38 5.13 7.59", "O 0.36 5.19 2.71", "C 1.56 5.93 3.00", "C 2.71 5.00 3.29", "O -1.76 5.96 4.20", "C -2.35 6.80 3.21", "C -1.77 8.19 3.28", "H 0.86 -0.06 2.46", "H -0.34 -1.13 2.24", "H -1.94 0.79 2.24", "H -1.26 0.31 3.80", "H 0.41 2.08 3.72", "H 0.05 2.43 2.04", "H -2.06 2.80 4.23", "H -2.15 3.32 2.56", "H 1.45 5.47 6.49", "H 0.08 6.47 5.97", "H -0.11 4.13 7.93", "H -1.45 5.17 7.41", "H -0.13 5.85 8.38", "H 1.38 6.62 3.84", "H 1.77 6.55 2.12", "H 2.86 4.32 2.44", "H 2.53 4.41 4.18", "H 3.64 5.57 3.42", "H -2.19 6.37 2.20", "H -3.43 6.80 3.39", "H -1.90 8.61 4.28", "H -2.28 8.85 2.56", "H -0.71 8.18 3.03"], "nearest_atoms_of_the_slab": ["Cu 0.00 0.00 0.00", "Cu 0.00 2.54 -0.20", "Cu 2.18 6.31 -0.19", "Cu -2.19 6.29 -0.18", "Cu -2.22 1.27 -0.21", "Cu -2.18 8.81 -0.18", "Cu 2.19 3.78 -0.18", "Cu -2.20 3.78 -0.18", "Cu 0.00 -2.55 -0.20", "Cu 0.00 5.05 -0.12", "Cu 0.00 7.57 -0.19", "Cu -2.21 -1.27 -0.20", "Cu 4.36 5.04 -0.18", "Cu 2.20 -1.27 -0.19", "Cu 2.17 8.81 -0.17", "Cu 2.20 1.27 -0.19", "Cu -4.37 7.55 -0.17", "Cu -4.37 5.04 -0.17", "Cu 4.36 2.52 -0.17", "Cu -4.37 0.00 -0.17", "Cu 4.36 7.55 -0.17", "Cu -4.38 2.52 -0.17", "Cu -2.18 11.33 -0.17", "Cu 0.00 10.08 -0.17"]}}, "as_the_other_functionals_relaxed_it": {"rev-vdW-DF2": {"lattice_longer_by_percent": 1.3, "bond_from_its_N_to_Cu_ang": 2.12}, "vdW-DF2": {"lattice_longer_by_percent": 5.4, "bond_from_its_N_to_Cu_ang": 2.23}}, "orbital_levels_from_the_vacuum_eV": {"about": "An empty level within 1.2 eV of the vacuum is left out.", "r²SCAN+rVV10": {"free_adsorbate": {"highest_filled": -5.63}}}, "runs_below": "They are those on the slab with its adsorbate, and any that ran out of memory. The references' had like inputs, and are left out with their warnings. The first steps were stopped after six on purpose, which the DFT code can call a failure.", "run_times": ["relaxations with a learned potential, and not DFT (145 atoms): 73 s on one shared H100.", "search for poses with the learned potential PET-MAD-S 1.6.0 and D3 (145 atoms): 1,672 s on 16 vCPUs (AMD EPYC).", "r²SCAN+rVV10 first steps from several poses in the DFT code, 3 runs (145 atoms): 1,042 to 2,252 s each on 8 vCPUs (AMD EPYC).", "r²SCAN+rVV10 relaxation, 5 runs (145 atoms): 183 to 988 s each on 8 vCPUs (AMD EPYC).", "r²SCAN+rVV10 single point, 5 runs (145 atoms): 424 to 916 s each on 16 vCPUs (AMD EPYC).", "rev-vdW-DF2 relaxation (145 atoms): 1,051 s on 8 vCPUs (AMD EPYC).", "rev-vdW-DF2 single point (145 atoms): 111 s on 32 vCPUs (AMD EPYC).", "run in the DFT code that needed more memory: 184 s on 8 vCPUs (AMD EPYC).", "vdW-DF2 relaxation (145 atoms): 492 s on 16 vCPUs (AMD EPYC).", "vdW-DF2 single point (145 atoms): 158 s on 32 vCPUs (AMD EPYC)."]}